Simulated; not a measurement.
{"formula": "C12H20N12Na2NiO18", "space_group": "P-1", "property": "one free layer's structure and bands, and the energy to peel it off the crystal", "method": {"name": "r²SCAN+rVV10, with HSE06 for the gap that is marked so", "program": "dft", "known_error": "In our tests its exfoliation energies lay within the wide scatter of measurements for three crystals and 35% under the one measurement for a fourth, the gaps of 11 monolayers were on average a fifth narrower than tunnelling spectra give on a substrate (which itself narrows them), and the ionisation energies of three dichalcogenides were within 0.15 eV of the usual values on a substrate, so that with the narrow gaps their affinities came out 0.4 to 0.6 eV too large, while wide-gap BN's ionisation energy was 1.5 eV too small. Those tests were all without HSE06."}, "notes": ["Energies are for each Å² that the layer has in the crystal.", "The layers touch through hydrogen atoms and may be held by hydrogen bonds, which hold none of the crystals in our tests.", "Here k is in the reciprocal vectors of the layer's cell.", "The layer's values leave out spin–orbit coupling.", "The shortest contact between the crystal's layers is O–H.", "The layer was relaxed with about 14 Å of vacuum between its images, keeping its symmetry, and wasn't tested for distortions or unstable vibrations.", "The space group and the ground state are the bulk crystal's, as are the sizes of the errors in the later notes, though their warnings about the method hold for the layer too.", "The remaining notes are on the crystal's structure and ground state.", "The gap in r²SCAN+rVV10 is typically 20 to 30% too narrow, by our tests."], "caution": "Some of these results are doubtful; see the notes after them.", "values": {"exfoliation_energy_meV_per_Å2": null, "exfoliation_energy_without_relaxing_the_layer_meV_per_Å2": 91.2, "layer_band_gap_eV": null, "layer_spacing_in_the_crystal_Å": 5.2, "shortest_contact_between_layers_Å": 1.69}, "structure": {"free_layer": {"layer_group_in_its_standard_setting": "p-1", "cell": {"a": 6.196, "b": 16.654, "gamma": 83.52}, "columns": ["element", "x", "y", "height_Å"], "atoms": [["Na", 0.5728, 0.3701, -3.085], ["Na", 0.4272, 0.6299, 3.085], ["Ni", 0.0, 0.0, 0.0], ["C", 0.3084, 0.209, -2.158], ["C", 0.0228, 0.1187, -1.931], ["C", 0.9561, 0.3827, -1.697], ["C", 0.3163, 0.1094, -0.369], ["C", 0.8223, 0.6339, -0.306], ["C", 0.8751, 0.287, -0.135], ["C", 0.1249, 0.713, 0.135], ["C", 0.1777, 0.3661, 0.306], ["C", 0.6837, 0.8906, 0.369], ["C", 0.0439, 0.6173, 1.697], ["C", 0.9772, 0.8813, 1.931], ["C", 0.6916, 0.791, 2.158], ["O", 0.2912, 0.4344, -4.312], ["O", 0.9294, 0.4155, -2.812], ["O", 0.3768, 0.267, -2.706], ["O", 0.8482, 0.1018, -2.326], ["O", 0.4912, 0.4769, -1.44], ["O", 0.175, 0.9255, -1.04], ["O", 0.6691, 0.6181, -0.999], ["O", 0.5918, 0.9201, -0.639], ["O", 0.2257, 0.7682, -0.273], ["O", 0.7743, 0.2317, 0.273], ["O", 0.4082, 0.0799, 0.639], ["O", 0.3309, 0.3819, 0.999], ["O", 0.825, 0.0745, 1.04], ["O", 0.5088, 0.5231, 1.44], ["O", 0.1518, 0.8982, 2.326], ["O", 0.6232, 0.733, 2.706], ["O", 0.0706, 0.5845, 2.812], ["O", 0.7088, 0.5656, 4.312], ["N", 0.1279, 0.1771, -2.6], ["N", 0.8283, 0.3277, -1.275], ["N", 0.3999, 0.1722, -1.044], ["N", 0.1184, 0.4051, -0.863], ["N", 0.129, 0.0846, -0.834], ["N", 0.9498, 0.6928, -0.635], ["N", 0.0502, 0.3072, 0.635], ["N", 0.871, 0.9154, 0.834], ["N", 0.8816, 0.5949, 0.863], ["N", 0.6001, 0.8278, 1.044], ["N", 0.1717, 0.6723, 1.275], ["N", 0.8721, 0.8229, 2.6], ["H", 0.2761, 0.4886, -4.654], ["H", 0.1558, 0.4297, -3.827], ["H", 0.0472, 0.2051, -3.376], ["H", 0.9115, 0.7248, -1.477], ["H", 0.5577, 0.5275, -1.403], ["H", 0.22, 0.4449, -1.206], ["H", 0.3342, 0.928, -0.897], ["H", 0.1563, 0.8696, -0.813], ["H", 0.5566, 0.4452, -0.706], ["H", 0.539, 0.1925, -0.686], ["H", 0.461, 0.8075, 0.686], ["H", 0.4434, 0.5548, 0.706], ["H", 0.8437, 0.1304, 0.813], ["H", 0.6658, 0.072, 0.897], ["H", 0.78, 0.5551, 1.206], ["H", 0.4423, 0.4725, 1.403], ["H", 0.0885, 0.2752, 1.477], ["H", 0.9528, 0.7949, 3.376], ["H", 0.8442, 0.5704, 3.827], ["H", 0.7238, 0.5114, 4.654]], "relaxed_in": "r²SCAN+rVV10"}, "bulk_crystal": {"cell": {"a": 6.524, "b": 10.262, "c": 10.309, "alpha": 61.71, "beta": 82.42, "gamma": 72.71}, "sites": [["Na", "2i", 0.2372, 0.4718, 0.5978], ["Ni", "1a", 0, 0, 0], ["C", "2i", 0.0512, 0.6715, 0.8033], ["C", "2i", 0.1061, 0.0825, 0.1978], ["C", "2i", 0.1017, 0.7121, 0.0087], ["C", "2i", 0.3221, 0.9352, 0.6095], ["C", "2i", 0.4722, 0.2684, 0.1882], ["C", "2i", 0.4846, 0.6935, 0.6043], ["O", "2i", 0.0025, 0.3264, 0.6055], ["O", "2i", 0.0847, 0.5886, 0.7438], ["O", "2i", 0.1838, 0.6596, 0.1312], ["O", "2i", 0.2173, 0.9482, 0.2624], ["O", "2i", 0.2073, 0.0695, 0.5438], ["O", "2i", 0.2716, 0.0042, 0.9207], ["O", "2i", 0.3961, 0.3272, 0.0616], ["O", "2i", 0.4211, 0.2515, 0.8221], ["O", "2i", 0.4858, 0.3891, 0.4556], ["N", "2i", 0.0147, 0.1396, 0.0642], ["N", "2i", 0.0665, 0.1782, 0.2622], ["N", "2i", 0.1296, 0.6209, 0.9406], ["N", "2i", 0.361, 0.8415, 0.5426], ["N", "2i", 0.4066, 0.878, 0.7443], ["N", "2i", 0.4309, 0.3569, 0.2607], ["H", "2i", 0.0663, 0.7003, 0.2992], ["H", "2i", 0.0643, 0.2303, 0.6003], ["H", "2i", 0.1244, 0.135, 0.3682], ["H", "2i", 0.2276, 0.5091, 0.9903], ["H", "2i", 0.314, 0.1007, 0.8869], ["H", "2i", 0.3, 0.8841, 0.4379], ["H", "2i", 0.3223, 0.9629, 0.8461], ["H", "2i", 0.3378, 0.4698, 0.2103], ["H", "2i", 0.435, 0.2695, 0.905], ["H", "2i", 0.4343, 0.8007, 0.1937]], "relaxed_in": "r²SCAN+rVV10", "starting_structure": "a measured one from the Crystallography Open Database"}}, "ground_state": {"method": "r²SCAN+rVV10", "program": "dft", "energy_above_hull_meV_per_atom": 21, "magnetic_order": "none"}, "notes_on_the_results": {"notes": ["As the free layer relaxes it breaks or forms bonds (H–N goes from 6.27 to 1.02 Å), so it's no longer the crystal's layer. The state of the free layer is in doubt, since its cell was still changing at our limit on its steps. So the relaxed layer's figures are unreliable, and none is given as a value. Its structure is given as its runs left it.", "The layer changes its shape when it's freed, with atoms moving by up to 4.6 Å.", "In the search for a better stacking of the layers, at least one stacking formed or broke a bond as its atoms relaxed, and is counted as it was before that.", "The layer's gap comes out indirect, with its valence top at k = (0.5, 0.5) and its conduction bottom at k = (0, 0.5), but by under 0.1 eV, too little for the method to settle.", "In HSE06, by the DFT code, at the same positions and without spin–orbit coupling, the layer's gap is 4.67 eV, direct or nearly so. If this gap lies between the filled and the empty d levels of Ni, HSE06 may overstate it, since in pyrite it sets such levels over 1 eV farther apart than GW does (Zhang and Jiang, 2021, Front. Chem. 9, 747972). The crystal's gap in HSE06 is 4.82 eV."]}, "run_times": {"this_property": ["r²SCAN+rVV10 single point, 10 runs (65 atoms): from 18 s (48 k-points) to 61 s (8 k-points, spin-polarised, cell with vacuum) on 16 vCPUs (AMD EPYC), summing to 4.4 min.", "r²SCAN+rVV10 relaxation in a fixed cell, 13 runs (65 atoms): from 49 s (8 k-points, cell with vacuum, 10 steps) to 3.8 min (8 k-points, cell with vacuum, 37 steps) on 16 vCPUs (AMD EPYC), summing to 23 min.", "r²SCAN+rVV10 single point with band energies, 2 runs (65 atoms, 8 k-points, cell with vacuum): 55 s (bands at 52 k-points) and 57 s (bands at 36 k-points) on 16 vCPUs (AMD EPYC).", "HSE06 single point with band energies, 2 runs (65 atoms): 36 s (24 k-points, bands at 1 k-point) and 48 s (3 k-points, bands at 3 k-points, cell with vacuum) on 32 vCPUs (AMD EPYC).", "Together these used 8.6 vCPU-hours."]}}